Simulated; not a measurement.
{"formula": "Y3RhAg2", "space_group": "P-3m1", "property": "electric field gradients and quadrupole couplings", "method": {"name": "r²SCAN", "program": "dft", "known_error": "In our tests on 74 crystals, 83 quadrupole couplings of various elements lay typically 10% from the measured ones, and within 25% four times in five, though small ones can be far off."}, "notes": ["The gradients are for atoms at rest. Vzz is the tensor's principal value of largest size. A site's number counts its element's sites in the structure's order."], "caution": "Some of these results are doubtful; see the notes after them.", "structure": {"cell": {"a": 5.004, "c": 6.195}, "sites": [["Y", "1a", 0, 0, 0], ["Y", "2d", "1/3", "2/3", 0.3503], ["Rh", "1b", 0, 0, 0.5], ["Ag", "2d", "1/3", "2/3", 0.8459]], "relaxed_in": "r²SCAN", "starting_structure": "a calculated one from the Alexandria database"}, "values": {"sites": {"Y1": {"Vzz_1e21_V_per_m2": -2.39, "asymmetry": 0.0}, "Y2": {"Vzz_1e21_V_per_m2": 0.72, "asymmetry": 0.0}, "Rh": {"Vzz_1e21_V_per_m2": -2.01, "asymmetry": 0.0}, "Ag": {"Vzz_1e21_V_per_m2": -1.06, "asymmetry": 0.0, "Vzz_axis": "along c (towards a neighbouring Y)"}}}, "ground_state": {"method": "r²SCAN", "program": "dft", "energy_above_hull_meV_per_atom": 13, "magnetic_order": "none"}, "notes_on_the_results": {"notes": ["At Ag, a coarser mesh of k-points changes the gradient by 6%.", "By Löwdin's projections, Ag's d orbitals hold 9.74 electrons, and dxy + dx²−y² − (dxz + dyz)/2 − dz² is 0.00, with z along the axis of Vzz. These counts move charge from anions to cations, so they compare only between sites with like neighbours, and to about 0.03 electron. A positive imbalance makes Vzz more positive, but uneven p orbitals, which aren't counted, often outweigh it.", "At Y1, Y2 and Rh, a coarser mesh of k-points may change the gradient by up to a quarter, or by 0.04 × 10²¹ V/m² where it is small.", "The remaining notes are on the crystal's structure and ground state.", "Another structure of this formula, one built by analogy with a form of Y₃RhPd₂, in space group Cmmm, lies 7 meV per atom below the crystal."]}, "run_times": {"this_property": ["r²SCAN single point with electric field gradients (6 atoms, 3,328 k-points): 6 s on 16 vCPUs (AMD EPYC).", "r²SCAN single point with electric field gradients (6 atoms, 1,764 k-points): 37 s on 4 vCPUs (Intel Xeon).", "r²SCAN single point (6 atoms, 800 k-points): 30 s on 4 vCPUs (Intel Xeon).", "Together these used 6.1 vCPU-minutes."]}}